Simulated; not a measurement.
{"series": "Capture at the (+1/0) level of defects on a site of Zn in wurtzite ZnO", "what_changes": "the atom that is put in", "about": "These values are gathered from the members' own records, and the series may have further members that aren't given here. A pair of members is compared in the methods that have both. The methods disagree on it if two put it in opposite orders, each by more than any stated margin, and it's otherwise too close to tell if one is within that margin. Signs are counted likewise. A percentage is null where the mean size is within the margin. Agreement between methods doesn't show that they're right.", "quantities": [{"quantity": "the level above the valence band, in eV", "methods_and_checks": ["DFT, in supercells of 120 to 224 sites, with the screened hybrid HSE06, r²SCAN with 1/ε∞ of exact exchange (DD-r²SCAN), the middle-range hybrid HISS and plain r²SCAN. Each has its own band edges and its own curves, along the line between the two charges' minima. A small v is a vacancy. HSE06's levels passed their lab check, missing 55 measured ones, mostly in Si, Ge and GaN, by 0.13 eV on average (10% of the gap), while HISS's and r²SCAN's failed it. HSE06's differences within a host missed by 0.14 eV, nearly their own mean size, its only three in oxides were about 0.4 eV too shallow, and no gate oxide or silicon nitride was checked."], "members": [{"member": "v_Zn", "note": "Its own record has further notes. It's outside the gap in r²SCAN.", "DD-r²SCAN": 0.86, "HISS": 0.87, "r²SCAN": -0.18}, {"member": "Mn_Zn", "note": "Its own record has further notes.", "DD-r²SCAN": 1.36, "HISS": 1.31, "r²SCAN": 0.57}, {"member": "Fe_Zn", "DD-r²SCAN": 3.04, "HISS": 2.65}, {"member": "Co_Zn", "DD-r²SCAN": 1.44, "HISS": 1.23, "r²SCAN": 0.58}, {"member": "Ni_Zn", "DD-r²SCAN": 1.28, "HISS": 1.14, "r²SCAN": 0.55}, {"member": "Cu_Zn", "note": "Its own record has further notes.", "DD-r²SCAN": 0.55, "r²SCAN": 0.04}, {"member": "Ru_Zn", "note": "It's outside the gap in r²SCAN.", "DD-r²SCAN": 2.68, "HISS": 2.54, "r²SCAN": 1.48}, {"member": "Rh_Zn", "note": "Its own record has further notes.", "DD-r²SCAN": 1.58, "HISS": 1.68, "r²SCAN": 0.61}, {"member": "Pd_Zn", "DD-r²SCAN": 1.49, "HISS": 1.37, "r²SCAN": 0.51}, {"member": "Ag_Zn", "note": "It's outside the gap in r²SCAN.", "r²SCAN": -0.08}, {"member": "Ir_Zn", "note": "Its own record has further notes. It's outside the gap in r²SCAN.", "DD-r²SCAN": 2.56, "HISS": 2.75}, {"member": "Pt_Zn", "note": "Its own record has further notes.", "DD-r²SCAN": 2.25, "HISS": 2.31, "r²SCAN": 0.99}, {"member": "Au_Zn", "note": "Its own record has further notes.", "DD-r²SCAN": 1.33, "HISS": 1.48, "r²SCAN": 0.05}, {"member": "Pb_Zn", "HISS": 1.96}]}, {"quantity": "the mean of the two charges' relaxation energies, in eV", "methods_and_checks": ["DFT, in supercells of 120 to 224 sites, with the screened hybrid HSE06, r²SCAN with 1/ε∞ of exact exchange (DD-r²SCAN), the middle-range hybrid HISS and plain r²SCAN. Each has its own band edges and its own curves, along the line between the two charges' minima. A small v is a vacancy. These missed their lab check: 20 in HSE06, mostly in GaN, were too large by 0.17 eV on average (53% of their mean), as an offset and not a factor, though changes within a host were good to 28%."], "members": [{"member": "v_Zn", "note": "Its own record has further notes.", "DD-r²SCAN": 0.84, "HISS": 1.01, "r²SCAN": 0.22}, {"member": "Mn_Zn", "note": "Its own record has further notes. r²SCAN's rests on an extended curve.", "DD-r²SCAN": 1.19, "HISS": 1.32}, {"member": "Fe_Zn", "note": "HSE06's and DD-r²SCAN's rest on an extended curve.", "DD-r²SCAN": 0.99, "HISS": 1.06}, {"member": "Co_Zn", "note": "r²SCAN's rests on an extended curve.", "DD-r²SCAN": 0.94, "HISS": 1.0, "r²SCAN": 0.67}, {"member": "Ni_Zn", "DD-r²SCAN": 0.99, "HISS": 1.04, "r²SCAN": 0.66}, {"member": "Cu_Zn", "note": "Its own record has further notes. HSE06's, DD-r²SCAN's, HISS's and r²SCAN's rest on an extended curve.", "DD-r²SCAN": 0.77, "HISS": 0.82}, {"member": "Ru_Zn", "note": "r²SCAN's rests on an extended curve.", "DD-r²SCAN": 0.85, "r²SCAN": 0.83}, {"member": "Rh_Zn", "note": "Its own record has further notes. HSE06's and r²SCAN's rest on an extended curve.", "DD-r²SCAN": 1.75, "HISS": 1.91, "r²SCAN": 1.41}, {"member": "Pd_Zn", "DD-r²SCAN": 0.83, "HISS": 0.88, "r²SCAN": 0.63}, {"member": "Ag_Zn"}, {"member": "Ir_Zn", "note": "Its own record has further notes. HSE06's, DD-r²SCAN's and HISS's rest on an extended curve.", "HISS": 2.01}, {"member": "Pt_Zn", "note": "Its own record has further notes.", "DD-r²SCAN": 1.1, "HISS": 1.19, "r²SCAN": 0.82}, {"member": "Au_Zn", "note": "Its own record has further notes. r²SCAN's rests on an extended curve.", "DD-r²SCAN": 1.62, "HISS": 1.81, "r²SCAN": 1.13}, {"member": "Pb_Zn", "DD-r²SCAN": 0.8}]}, {"quantity": "the classical barrier to capturing an electron, in eV, where the level is in the gap and the curves give one under 2.5", "methods_and_checks": ["DFT, in supercells of 120 to 224 sites, with the screened hybrid HSE06, r²SCAN with 1/ε∞ of exact exchange (DD-r²SCAN), the middle-range hybrid HISS and plain r²SCAN. Each has its own band edges and its own curves, along the line between the two charges' minima. A small v is a vacancy. These missed their lab check: half of 16 in HSE06 were 0.12 to 2.3 eV where the measured activation energy is under 0.09, so a high one doesn't show that the real capture is slow."], "members": [{"member": "v_Zn", "note": "Its own record has further notes. HSE06's is not found, as the level stops moving. HISS's rests on an extended curve. In HSE06 the carrier moves to other atoms on the way to the conduction band, and the curves follow it."}, {"member": "Mn_Zn", "note": "Its own record has further notes. HSE06's rests on an extended curve.", "r²SCAN": 0.01}, {"member": "Fe_Zn", "HISS": 0.01}, {"member": "Co_Zn", "r²SCAN": 0.0}, {"member": "Ni_Zn", "note": "HSE06's, DD-r²SCAN's, HISS's and r²SCAN's rest on an extended curve.", "r²SCAN": 0.0}, {"member": "Cu_Zn", "note": "Its own record has further notes. HSE06's, DD-r²SCAN's, HISS's and r²SCAN's rest on an extended curve."}, {"member": "Ru_Zn", "DD-r²SCAN": 0.01, "HISS": 0.0}, {"member": "Rh_Zn", "note": "Its own record has further notes.", "DD-r²SCAN": 0.05, "HISS": 0.08}, {"member": "Pd_Zn", "note": "HSE06's, DD-r²SCAN's, HISS's and r²SCAN's rest on an extended curve.", "r²SCAN": 0.0}, {"member": "Ag_Zn", "note": "HSE06's rests on an extended curve."}, {"member": "Ir_Zn", "note": "Its own record has further notes. DD-r²SCAN's rests on an extended curve."}, {"member": "Pt_Zn", "note": "Its own record has further notes.", "DD-r²SCAN": 0.0, "HISS": 0.0}, {"member": "Au_Zn", "note": "Its own record has further notes.", "DD-r²SCAN": 0.0, "HISS": 0.0}, {"member": "Pb_Zn", "r²SCAN": 0.0}]}, {"quantity": "the classical barrier to capturing a hole, in eV, where the level is in the gap and the curves give one under 2.5", "methods_and_checks": ["DFT, in supercells of 120 to 224 sites, with the screened hybrid HSE06, r²SCAN with 1/ε∞ of exact exchange (DD-r²SCAN), the middle-range hybrid HISS and plain r²SCAN. Each has its own band edges and its own curves, along the line between the two charges' minima. A small v is a vacancy. These missed their lab check: half of 16 in HSE06 were 0.12 to 2.3 eV where the measured activation energy is under 0.09, so a high one doesn't show that the real capture is slow."], "members": [{"member": "v_Zn", "note": "Its own record has further notes. DD-r²SCAN's rests on an extended curve.", "DD-r²SCAN": 0.0, "HISS": 0.0}, {"member": "Mn_Zn", "note": "Its own record has further notes. HSE06's, DD-r²SCAN's, HISS's and r²SCAN's rest on an extended curve.", "DD-r²SCAN": 0.01, "HISS": 0.0, "r²SCAN": 0.01}, {"member": "Fe_Zn"}, {"member": "Co_Zn", "note": "HSE06's and r²SCAN's rest on an extended curve.", "DD-r²SCAN": 0.07, "HISS": 0.01, "r²SCAN": 0.0}, {"member": "Ni_Zn", "note": "HSE06's and DD-r²SCAN's rest on an extended curve.", "DD-r²SCAN": 0.03, "HISS": 0.0, "r²SCAN": 0.0}, {"member": "Cu_Zn", "note": "Its own record has further notes. DD-r²SCAN's and r²SCAN's rest on an extended curve.", "DD-r²SCAN": 0.01, "HISS": 0.09, "r²SCAN": 0.07}, {"member": "Ru_Zn"}, {"member": "Rh_Zn", "note": "Its own record has further notes. HSE06's and r²SCAN's rest on an extended curve.", "DD-r²SCAN": 0.09, "HISS": 0.04}, {"member": "Pd_Zn", "r²SCAN": 0.0}, {"member": "Ag_Zn"}, {"member": "Ir_Zn", "note": "Its own record has further notes. HSE06's, DD-r²SCAN's and HISS's rest on an extended curve."}, {"member": "Pt_Zn", "note": "Its own record has further notes. HSE06's, DD-r²SCAN's, HISS's and r²SCAN's rest on an extended curve.", "r²SCAN": 0.01}, {"member": "Au_Zn", "note": "Its own record has further notes. r²SCAN's rests on an extended curve.", "DD-r²SCAN": 0.01, "HISS": 0.0}, {"member": "Pb_Zn", "r²SCAN": 0.0}]}]}